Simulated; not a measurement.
{"formula": "BaCoO2", "space_group": "P3_121", "property": "lattice thermal conductivity", "of": {"temperature_K": 300}, "method": {"name": "the phonons' Boltzmann equation with three-phonon, four-phonon and isotope scattering but none by spins, and wave-like tunnelling between branches, on forces from r²SCAN+U", "program": "The DFT code, phono3py 4.13 and FourPhonon 1.3, with our own scripts for the force constants", "known_error": "In our test of r²SCAN near 300 K on 44 crystals that are bonded in three dimensions, it lay typically 13% above single crystals' measured values and 50% above polycrystals', and one in ten was off by a factor of 2. None of those was a metal or a magnet, or held hydrogen."}, "notes": ["The crystal is taken as perfectly ordered, and any mixing of its elements on one kind of site, as in a solid solution, would usually lower the conductivity, and greatly if their masses differ widely.", "The conductivity is a mean over directions, for the perfect lattice as it is at 0 K, whether or not that survives to this temperature.", "The force constants were fitted to the forces in 58 randomly displaced supercells, with Born charges found by perturbation theory with PBEsol+U, on the crystal as relaxed in that, with a U of 3.32 eV on Co.", "The forces are those of the antiferromagnetic state that was calculated, at 0 K. Heat that the spins carry is left out, and so is their scattering of phonons. That scattering would lower the lattice's part, above all where the spins are disordered. In our test at 300 K, MnF₂, MnO and MnTe, and NiO and Fe₂O₃ with a U, came out at 0.7 to 1.4 times their measured conductivities, but Cr₂O₃ at 3.4 times.", "The strongest bonds set the cubic forces' share, which says little of a loosely held atom.", "The carriers' medians are weighted by the heat that each mode carries, and that of the free path needn't be the product of the other two. These medians follow whichever modes still carry the heat, so more scattering can raise them.", "Branches are counted from the lowest at each wavevector.", "The phonons' mesh has 729 wavevectors, and a listed mode's share of the heat is that of all its equivalent wavevectors together. The modes nearest Γ also stand for the longer waves that the mesh misses, so their shares, and those of the lowest frequencies, depend on the mesh.", "Tunnelling between branches is in the conductivity, and is left out of the shares of the heat and of the medians.", "The grains' walls are taken to scatter every phonon. The values by axis within one grain have the bulk crystal's tunnelling.", "The heat capacity and the diffusivity too are the vibrations' alone.", "Wavevectors q are in the reciprocal axes of the conventional cell.", "The remaining notes are on the crystal's structure and ground state.", "In our tests on oxides, the gap in r²SCAN with a U missed measured ones by 0.5 eV on average, and was about as often too wide as too narrow.", "r²SCAN+U can choose the wrong magnetic order, or give one to a crystal that really has none."], "structure": {"cell": {"a": 5.886, "c": 6.731}, "sites": [["Ba", "3a", 0.346, 0, "1/3"], ["Co", "3b", 0.4152, 0, "5/6"], ["O", "6c", 0.1258, 0.7001, 0.959]], "relaxed_in": "r²SCAN+U (U = 2.3 eV on Co)", "starting_structure": "a calculated one from the Materials Project"}, "values": {"conductivity_W_per_m_K": 2.6, "conductivity_by_axis_W_per_m_K": {"a": 2.5, "b": 2.5, "c": 2.9}, "isotopically_pure_conductivity_W_per_m_K": 2.6, "conductivity_in_100_nm_grains_W_per_m_K": 1.8, "conductivity_by_axis_within_one_100_nm_grain_W_per_m_K": {"a": 1.7, "b": 1.7, "c": 2.1}, "frequency_below_which_heat_is_carried_in_100_nm_grains_cm-1": {"50%": 46, "90%": 142}, "percent_of_heat_by_the_lowest_three_branches_in_100_nm_grains": 72, "lattice_thermal_diffusivity_mm2_per_s": 1.2, "isochoric_heat_capacity_MJ_per_m3_K": 2.14, "heat_carriers": {"median_free_path_nm": 39, "median_speed_km_per_s": 2.2, "median_lifetime_ps": 17, "percent_of_heat_capacity_that_carries_half_the_heat": 0.5}, "frequency_below_which_heat_is_carried_cm-1": {"50%": 40, "90%": 97}, "percent_of_heat_by_frequency_cm-1": {"0 to 20": 11, "20 to 40": 39, "40 to 60": 25, "60 to 80": 11, "80 to 100": 6, "100 to 120": 1, "120 to 140": 2, "140 to 160": 2, "160 to 180": 1, "over 180": 4}, "percent_of_heat_by_branch": {"1": 26, "2": 25, "3": 30, "4": 2, "5": 2, "6": 1, "7 to 36": 13}, "modes_that_carry_the_most_heat": [{"branch": 3, "at": "q = (1/9, 0, 0)", "equivalent_wavevectors": 6, "frequency_cm-1": 34, "speed_km_per_s": 4.6, "lifetime_ps": 31, "percent_of_heat": 9.1}, {"branch": 1, "at": "q = (1/9, 0, 0)", "equivalent_wavevectors": 6, "frequency_cm-1": 17, "speed_km_per_s": 2.3, "lifetime_ps": 62, "percent_of_heat": 4.8}, {"branch": 3, "at": "q = (1/9, 0, 1/9)", "equivalent_wavevectors": 6, "frequency_cm-1": 43, "speed_km_per_s": 4.6, "lifetime_ps": 17, "percent_of_heat": 4.1}, {"branch": 3, "at": "q = (0, 1/9, 1/9)", "equivalent_wavevectors": 6, "frequency_cm-1": 44, "speed_km_per_s": 4.5, "lifetime_ps": 17, "percent_of_heat": 3.9}, {"branch": 2, "at": "q = (1/9, 0, 0)", "equivalent_wavevectors": 6, "frequency_cm-1": 18, "speed_km_per_s": 2.4, "lifetime_ps": 39, "percent_of_heat": 3.3}, {"branch": 3, "at": "q = (0, 0, 1/9)", "equivalent_wavevectors": 2, "frequency_cm-1": 26, "speed_km_per_s": 4.6, "lifetime_ps": 38, "percent_of_heat": 2.9}, {"branch": 1, "at": "q = (0, 1/9, 1/9)", "equivalent_wavevectors": 6, "frequency_cm-1": 20, "speed_km_per_s": 2.2, "lifetime_ps": 46, "percent_of_heat": 2.6}, {"branch": 1, "at": "q = (1/9, 0, 1/9)", "equivalent_wavevectors": 6, "frequency_cm-1": 20, "speed_km_per_s": 2.2, "lifetime_ps": 45, "percent_of_heat": 2.5}], "heat_capacity_weighted_anharmonic_linewidth_percent_of_frequency": 3.2, "cubic_forces_at_classical_thermal_displacements_percent_of_harmonic": 21, "four_phonon_percent_of_heat_carrying_phonons_scattering": 11, "tunnelling_percent_of_conductivity": 11}, "ground_state": {"method": "r²SCAN+U", "program": "dft", "energy_above_hull_meV_per_atom": 0, "magnetic_order": "antiferromagnetic"}, "notes_on_the_results": {"notes": ["The conductivity would be 12% higher without four-phonon scattering, and unchanged in the relaxation-time approximation.", "Our own correction for the longest sound waves, which phono3py's mesh samples poorly, gives 15% of the conductivity.", "Tunnelling isn't calculated again for the mean values without four-phonon scattering, with one isotope of each element and in grains, but is held at 0.28 W/(m K).", "By the fitted force constants, the lowest optical mode at Γ is 76 cm⁻¹, moving the atoms mostly along c, with 79% of its kinetic energy on Ba, 11% on Co and 10% on O; and the lowest mode of the waves that double the cell, at M, is 45 cm⁻¹, with 82% of its kinetic energy on Ba and 12% on O.", "A separate calculation of its harmonic spectrum, by frozen waves, found no imaginary mode at its own wavevectors."]}, "run_times": {"this_property": ["Drawing of randomly displaced supercells: 2 s on 4 vCPUs (AMD EPYC).", "r²SCAN+U single point, 62 runs (spin-polarised): from 46 s (72 atoms, 6 k-points) to 4.2 min (120 atoms, 8 k-points) on 16 vCPUs (AMD EPYC), summing to 2.0 h.", "PBEsol+U single point, 4 runs (24 atoms, 36 k-points, spin-polarised): from 12 s (light settings) to 21 s on 4 vCPUs (AMD EPYC), summing to 69 s.", "PBEsol+U single point (24 atoms, 144 k-points, spin-polarised): 22 s on 16 vCPUs (AMD EPYC).", "PBEsol+U search for the lowest filling of the orbitals, 2 runs (24 atoms, 9 k-points, spin-polarised, light settings): 7 to 34 s each on 4 vCPUs (AMD EPYC).", "PBEsol+U relaxation (24 atoms, 36 k-points, spin-polarised, 5 steps): 18 s on 16 vCPUs (AMD EPYC).", "PBEsol+U single point with band energies, 2 runs (24 atoms, 144 k-points, spin-polarised): 17 s (bands at 4 k-points) and 51 s (bands at 46 k-points) on 16 vCPUs (AMD EPYC).", "PBEsol+U DFPT permittivity and Born charges with their ground state (24 atoms, 50 k-points, 72-point k-mesh for the field's response in a reduced basis, spin-polarised): 6.6 min on 16 vCPUs (AMD EPYC).", "phono3py and FourPhonon, phonon Boltzmann transport with three-phonon scattering and randomly sampled four-phonon processes, after a fit of force constants to given forces (12 atoms, 729 three-phonon q-points): 3.8 min on 16 vCPUs (Intel Xeon).", "Together these used 35 vCPU-hours."]}}